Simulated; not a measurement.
{"formula": "GdBi3O4Br4", "space_group": "P4mm", "property": "Mössbauer parameters", "of": {"nucleus": "155Gd"}, "method": {"name": "r²SCAN+rVV10", "program": "dft", "known_error": "In our tests its isomer shifts missed 17 measured ones by 0.02 mm/s on average, of a range of 0.7."}, "notes": ["The parameters are for atoms at rest. Velocities are for the γ ray of 86.5 keV. The coupling is eQVzz, for the ground level's tabulated quadrupole moment Q of +1270 mb (Stone, IAEA, INDC(NDS)-0833, 2021).", "The isomer shift is against a source in SmPd₃, from the density at the nucleus by a straight line that is fitted to the measured shifts of 17 sites. Thirteen of those sites are in closely related silicides, and none is in an oxide. In our tests on three metals, Vzz was 0.4 to 1.6 times the measured one.", "Spin–orbit coupling is left out, which can move the gradients at and beside Gd and Bi. In our tests it moved some heavy elements' by next to nothing, and Bi's in Bi₂Se₃ by over half.", "The gradients are those of the magnetic state, whose order, uneven filling of the orbitals or slight distortion can give a site a gradient or an asymmetry that the structure's symmetry forbids.", "The remaining notes are on the crystal's structure and ground state.", "Without spin–orbit coupling, a wide gap in r²SCAN+rVV10 of an oxide of Bi is typically within about 10% of the measured edge of absorption.", "With spin–orbit coupling a gap in r²SCAN+rVV10 is usually too narrow, so it needn't be nearer the real one than the gap without.", "r²SCAN+rVV10 can choose the wrong magnetic order, or give one to a crystal that really has none."], "caution": "The crystal's structure or ground state is in some doubt; see the notes after the results.", "structure": {"cell": {"a": 3.912, "c": 16.231}, "sites": [["Gd", "1a", 0, 0, 0], ["Bi", "1a", 0, 0, 0.4982], ["Bi", "1b", 0.5, 0.5, 0.1478], ["Bi", "1b", 0.5, 0.5, 0.6519], ["O", "2c", 0.5, 0, 0.0719], ["O", "2c", 0.5, 0, 0.5759], ["Br", "1a", 0, 0, 0.2463], ["Br", "1a", 0, 0, 0.7494], ["Br", "1b", 0.5, 0.5, 0.4044], ["Br", "1b", 0.5, 0.5, 0.9053]], "relaxed_in": "r²SCAN+rVV10", "starting_structure": "a calculated one, made by putting other elements into a structure from the Materials Project or the Crystallography Open Database and relaxing it with the learned potential PET-OMat"}, "values": {"sites": {"Gd": {"isomer_shift_mm_per_s": 0.51, "quadrupole_coupling_mm_per_s": 6.16, "Vzz_1e21_V_per_m2": 14.0, "asymmetry": 0, "Vzz_axis": "along c"}}}, "ground_state": {"method": "r²SCAN+rVV10", "program": "dft", "energy_above_hull_meV_per_atom": 3, "magnetic_order": "antiferromagnetic"}, "notes_on_the_results": {"notes": ["No hyperfine field is given, since in our tests at Eu and Gd its contact part was 3 to 8 times the whole measured field.", "The remaining notes are on the crystal's structure and ground state.", "The crystal's relaxation moved far from the starting structure."]}, "run_times": {"this_property": ["r²SCAN+rVV10 single point with electric field gradients (24 atoms, 100 k-points, spin-polarised): 62 s on 16 vCPUs (Intel Xeon)."]}}